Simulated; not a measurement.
{"formula": "YRuIn", "space_group": "P-62m", "property": "Bader charges", "method": {"name": "r²SCAN, with Bader's analysis of the density", "program": "our DFT code", "known_error": "In our tests on over 100 crystals, our DFT code's and VASP's mean charges of an element differed by 0.01 e in the median, and by about 0.3 e at most, in perchlorates, where our DFT code's match a calculation with all the electrons."}, "notes": ["Sites are numbered by element in the order of the structure's list, and are given only where an element's atoms differ by 0.05 e or more.", "A Bader charge is not an oxidation state: in a salt it's usually smaller, and in an alloy it also counts how the atoms share the space.", "Our own script averages the atoms' charges, and gives any maximum of the density on a bond between two like atoms of a non-metal or metalloid to those atoms.", "Electrons between the atoms, as in an electride, count as an atom's unless the density has a maximum there."], "structure": {"cell": {"a": 7.403, "c": 4.001}, "sites": [["Y", "3f", 0.408, 0, 0], ["Ru", "1a", 0, 0, 0], ["Ru", "2d", "1/3", "2/3", 0.5], ["In", "3g", 0.7445, 0, 0.5]], "relaxed_in": "r²SCAN", "starting_structure": "a calculated one from the Alexandria database"}, "values": {"mean_charges_e": {"Y": 1.61, "Ru": -1.52, "In": -0.1}, "charges_of_unlike_sites_e": {"Ru1": -1.29, "Ru2": -1.63}, "mean_basin_volumes_Å3": {"Y": 15.7, "Ru": 25.9, "In": 21.7}}, "ground_state": {"method": "r²SCAN", "program": "our DFT code", "energy_above_hull_meV_per_atom": 67, "magnetic_order": "none"}, "run_times": {"this_property": ["Our DFT code, r²SCAN single point with Bader charges (9 atoms, 588 k-points): 30 s on 4 vCPUs (AMD EPYC)."]}}